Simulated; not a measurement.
{"formula": "BaSi(PO4)2", "space_group": "C2/m", "property": "point defect", "of": {"defect": "Si vacancy"}, "method": {"name": "r²SCAN supercell at one k-point, searched from several starting structures in PBEsol, corrected for its size, and set against HSE06's band edges", "program": "VASP 6.6.1, with our DFT code for the band edges and the permittivity, and pydefect 0.10.1 for the correction", "known_error": "This sort of defect wasn't checked systematically, but donors' levels deeper than 0.1 eV were 0.4 eV from measured ones on average, and anion vacancies' 0.6 eV, and localised holes were up to 0.8 eV too deep; formation energies were 0.5 eV off for Schottky and Frenkel pairs, nearly all in halides, and a like calculation of neutral oxygen vacancies was 0.8 eV off."}, "notes": ["Charges from +4 to −4 were calculated, in a supercell of 96 atoms whose images lie 10.5 Å apart. There, at one mean-value k-point, away from Γ, VASP relaxed 63 defect structures with PBEsol, and then, with r²SCAN, the best at each charge that the defect held. A relaxation stops, often at its first step in the second functional, once it is predicted to gain under 4 meV more in the first or 8 meV in the second, and that gain is counted. One that runs out of steps may have up to 50 meV left. The size correction (after Kumagai and Oba) uses a static permittivity of 7.1 to 9.3 by axis.", "The remaining notes are on the crystal's structure and ground state.", "The gap in r²SCAN is typically 20 to 30% too narrow, by our tests."], "caution": "Some of these results are doubtful; see the notes after them.", "structure": {"cell": {"a": 7.902, "b": 4.974, "c": 7.658, "beta": 94.73}, "sites": [["Ba", "2a", 0, 0, 0], ["Si", "2c", 0, 0, 0.5], ["P", "4i", 0.3658, 0, 0.6909], ["O", "4i", 0.2171, 0, 0.5524], ["O", "4i", 0.3203, 0, 0.8793], ["O", "8j", 0.0233, 0.2478, 0.3348]], "relaxed_in": "r²SCAN", "starting_structure": "a calculated one from the Open Quantum Materials Database"}, "values": {"host_band_gap_eV": 7.39, "stable_charges": [-1, -2, -3, -4], "further_charges_may_be_stable": true, "transition_levels": [{"charges": "-1/-2", "above_valence_band_eV": null, "below_conduction_band_eV": null}, {"charges": "-2/-3", "above_valence_band_eV": null, "below_conduction_band_eV": null}, {"charges": "-3/-4", "above_valence_band_eV": 4.45, "below_conduction_band_eV": 2.95, "kind": "hole localised at the defect"}], "formation_energy_with_fermi_level_at_valence_band_top_eV": {"-1": null, "-2": 13.11, "-3": 15.2, "-4": 19.65}, "formation_energy_with_fermi_level_in_mid_gap_eV": 4.11, "growth_for_these_energies": {"favours_the_defect": "most", "chemical_potentials_from_elements_at_0_K_eV": {"Si": -7.12}, "in_equilibrium_with": ["O₂ gas at 1000 K and 1 bar", "solid BaP₂O₆ from the Materials Project"]}, "opposite_growth": {"chemical_potentials_from_elements_at_0_K_eV": {"Si": -2.43}, "in_equilibrium_with": ["elemental P", "solid SiO₂ from the Materials Project", "solid Ba₂P₂O₇ from the Materials Project"], "adds_to_formation_energy_eV": 4.69}, "unpaired_electrons": {"-2": 2, "-3": 1, "-4": 0}, "capture_of_a_carrier": {"charge_before": -3, "captures": "electron", "zero_phonon_line_eV": 2.95, "relaxation_energy_eV": 1.4, "mean_phonon_energy_meV": 111, "huang_rhys_factor": 12.6, "classical_barrier_to_nonradiative_capture_eV": 0.43, "emission_peak_if_radiative_eV": 1.55, "emission_width_at_300_K_eV": 0.94}}, "ground_state": {"method": "r²SCAN", "program": "our DFT code", "energy_above_hull_meV_per_atom": 0, "magnetic_order": "none"}, "notes_on_the_results": {"notes": ["Aligned by the mean electrostatic potential, HSE06's valence-band top lies 0.87 eV below r²SCAN's, and its conduction-band bottom 0.32 eV above r²SCAN's, whose gap is 6.20 eV with the supercell's settings. Unless it is said below, a deep level stays put while those edges move, so its depth changes by that edge's shift.", "The level (−1/−2) isn't given: a further hole may well be held like the one before it, but this method can't show how deeply. The level (−2/−3) isn't settled, since if the localised hole comes out too deep, it comes out too near the valence band. The crossing (−2/−4) doesn't depend on that, and lies 3.27 eV above the valence-band top. At the level (−3/−4) the hole is localised on a single O (one with 1 P neighbour). Its energy is taken from the orbital that it empties, in the distorted cell with that orbital filled, since r²SCAN would spread it out, and moves with the valence-band top from r²SCAN to HSE06. It isn't known whether the defect can turn positive.", "At a charge of −4, its 6 nearest O (at first 1.73 to 1.79 Å away) move by up to 0.5 Å outwards. At a charge of −2, with two unpaired electrons and 69% of the atoms' spin on two O, its 6 nearest O (at first 1.73 to 1.79 Å away) move by up to 0.4 Å outwards. At a charge of −3 the defect has the localised hole. 84% of its orbital is on one O. The O's bond to P, of 1.44 Å, lengthens by 0.11 Å. Farther out, four O at 2.84 to 5.31 Å move most, by 0.16 Å.", "At a charge of −3 the defect can capture an electron from the conduction-band bottom, which frees 2.95 eV. The atoms then move, by 2.7 amu^½ Å in mass-weighted distance, and give 1.40 eV to phonons, so the emission peaks at 1.55 eV. Of that relaxation, 0.36 eV is the correction for the cell's size, mostly for the ions' polarisation beyond it. The motion and its forces are only those within the cell. By the forces that set off that motion, the phonons' mean energy is 111 meV, and so the Huang–Rhys factor is 13. That makes the band 0.93 eV wide at half its height in the cold, and 0.94 eV at 300 K. The two states' parabolas cross 0.43 eV up, which is the classical barrier to capture without light. Any error in HSE06's gap passes into these energies. Stiff modes rule the phonons' mean energy, so the Huang–Rhys factor is a lower bound. In our tests in GaN, this method's emission peaks were 0.15 to 0.9 eV too low.", "At a charge of 0 at least one starting structure didn't settle, or rearranged the whole cell, and is left out. At a charge of −2 or above, the vacancy's holes can bond the anions around it in many ways. So further starting structures brought those anions together, or moved one towards the empty site. The most promising new structures, if any, were also relaxed in r²SCAN, and count where it finds them clearly lower. A still lower one isn't ruled out.", "These further numbers aren't settled. States at a charge of +3, +1, 0 and −1 aren't counted, since this method can't put a further, loosely held hole on the same footing as the trapped first one. If they are counted, then by r²SCAN's own states, at +4, +3, +2, +1, 0, −1, −2, −3 and −4, without the trapped one, (+3/+1) lies 0.20 eV above the valence-band top, (+1/0) lies 1.06 eV above the valence-band top, (0/−1) lies 1.73 eV above the valence-band top and (−1/−2) lies 2.17 eV above the valence-band top.", "By this method a hole also traps itself in the perfect crystal, by 0.62 eV, so no more than the rest of its depth binds it to the defect. Whether a charge more positive than −1 is stable isn't known, since that turns on an energy that this method can't give.", "These numbers aren't settled, and are only for information. With the Fermi level at the valence-band top, the formation energy came out at 12.61 eV or less at a charge of 0 and 12.86 eV or less at −1. A bound isn't a run's energy, but that of the next charge with a weakly bound carrier added. Counted from the valence-band top, the runs put the level (−2/−3) at 2.09 eV.", "O₂ is taken as no richer than at 1000 K and 1 bar, and all else is at 0 K. With the Fermi level less than 2.48 eV below the conduction-band bottom its energy is below zero, so it would form until it had pushed the Fermi level back.", "The size correction reaches 4.7 eV, so the energy at a charge of −4 is less sure. The charge −3 may not be stable, since its hole moves with a band edge that may lie far beyond HSE06's. Each charge's spin was chosen at a k-point that splits degenerate levels, and in PBEsol unless another came close there, so a higher one may be the true one. HSE06 often makes so wide a gap too narrow, by a few tenths of an eV or, in the widest, by over 2 eV, so levels may lie further from one edge or both than is given, and one just inside the true gap may be missed. The edges' error also passes into the formation energies of charged states, and of those with a shallow or localised carrier."]}, "run_times": {"this_property": ["Our DFT code, r²SCAN single point (12 atoms, 64 k-points): 7 s on 4 vCPUs (AMD EPYC).", "Our DFT code, HSE06 single point with band energies (12 atoms, 36 k-points, bands at 2 k-points): 30 s on 16 vCPUs (AMD EPYC).", "Our DFT code, r²SCAN single point with band energies (12 atoms, 147 k-points, bands at 4 k-points): 12 s on 4 vCPUs (AMD EPYC).", "Our DFT code, r²SCAN DFPT Γ-point phonons, permittivity and Born charges with their ground state (12 atoms, 64 k-points, further k-points of its own for the field's response): 18 s on 16 vCPUs (AMD EPYC).", "pydefect, finite-size charge corrections, 65 runs: 2 to 5 s each on 4 vCPUs, summing to 2.6 min.", "Its runs, timed or not, include those on the perfect crystal, and any on an element, but not those behind its hull of competing phases."]}}